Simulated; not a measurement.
{"formula": "GdCuPb", "space_group": "P6_3/mmc", "property": "altermagnetism and spin splitting", "method": {"name": "r²SCAN", "program": "dft", "known_error": "Its classing of a given order agreed with a second analysis for all 137 antiferromagnets in our tests, so it is as sure as the calculated order and structure."}, "notes": ["The values leave out spin–orbit coupling.", "The remaining notes are on the crystal's structure and ground state.", "A real form can lie above another if it is made at high pressure or temperature. DFT can also misrank two forms, as r²SCAN puts rutile above anatase, and hcp Co above bcc.", "r²SCAN can choose the wrong magnetic order in a metal."], "values": {"is_altermagnet": false, "largest_spin_moment_within_a_sphere_μB": 7.19, "best_other_order_less_best_altermagnet_meV_per_magnetic_atom": -27}, "structure": {"cell": {"a": 4.587, "c": 7.581}, "sites": [["Gd", "2a", 0, 0, 0], ["Cu", "2c", "1/3", "2/3", 0.25], ["Pb", "2d", "1/3", "2/3", 0.75]], "relaxed_in": "r²SCAN", "starting_structure": "a calculated one from the Materials Project"}, "ground_state": {"method": "r²SCAN", "program": "dft", "energy_above_hull_meV_per_atom": 69, "magnetic_order": "antiferromagnetic"}, "notes_on_the_results": {"notes": ["In the calculated order, spins are parallel out to 3.79 Å, and opposed in 2/3 of the Gd–Gd pairs at 4.59 Å and in 2/3 at 5.95 Å. The real crystal's pattern can be another.", "It isn't an altermagnet, since a translation takes one spin's atoms to the other's, which makes the two spins' bands the same at every k-point. Of the orders that were searched, the best altermagnet lies 27 meV per Gd higher. That compares the best order of each sort on the structure and k-points of the search's rougher runs, and so leaves out what each gains by relaxing.", "The remaining notes are on the crystal's structure and ground state.", "The crystal lies 69 meV per atom above another structure of this formula, one built by analogy with a form of GdAuPb, in space group F-43m."]}}